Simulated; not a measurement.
{"material": "amorphous In₅₆Zn₂₃Sn₂₁ oxide", "family": "amorphous oxide semiconductors", "design": {"base": "In", "second": "Zn", "second_percent": 23, "third": "Sn", "third_percent": 21, "fourth": null, "fourth_percent": 0}, "nominal_atomic_percent": {"In": 22.49, "O": 59.84, "Sn": 8.43, "Zn": 9.24}, "method": "The learned potential PET-MAD-S 1.6 cooled 6 melts of about 98 atoms (starting temperature 3300 to 3900 K) at 73 to 86 K/ps, with its pressure corrected to DFT's, to 45% of their starting temperature, and then to 300 K in a few ps. r²SCAN+rVV10 then relaxed each glass's atoms and volume at 0 K. Springs kept the hot anions from pairing. So fast a quench leaves more disorder than a real glass has, and the composition may really crystallise or unmix. VASP then calculated the cells in r²SCAN+rVV10 at one k-point, without spin. A cell counts as relaxed if no force is over 0.15 eV/Å. A learned potential proposes how the ions follow a strain or a field, and directions in which it slides are pinned. That can leave one cell's modulus a fifth too high. The moduli are Voigt's averages, an upper bound. Neighbours are counted within 1.32 times the cation's usual distance to its three nearest anions, and their means are over the cations. The mean bond length averages each kind of bond's median. The formation energy is from the elements' crystals and molecules, whose runs had their own cutoff and k-meshes, with no correction. The electrons' responses are plain r²SCAN's. ε∞ is from our DFT code, by perturbation theory on a 3×3×3 mesh, with the cells as VASP had relaxed them. The ions' part of κ is VASP's, with Born charges from a finite field at one k-point. The spectrum is VASP's, of independent electrons on a 3×3×3 mesh, with the empty bands raised by HSE06's shift. Tauc's line is fitted where α is 30,000 to 200,000 per cm, and no gap is given where it ends well below the cells' lowest transitions. The index is at 633 nm, from our DFT code's ε∞, with that spectrum's dispersion.", "check_against_measurements": {"summary": "Against measurements on dense films and bulk glasses of oxides and oxynitrides, this method's mean error, and its root-mean-square error in a change, were: density 1% low and 5% (45 cases); Young's modulus 18% low and 21% (29 cases); index 1% high and 3% (34 cases); dielectric constant κ 3% low and 37% (76 cases); Tauc gap 13% low and 23% (31 cases, and 1 with no value). Over amorphous materials of all sorts, they were 1% high and 2% for 50 bond lengths, and 1% high and 13% for 53 coordination numbers. No formation energy or thermal conductivity was compared. Those cases had ε∞ from VASP's finite field at one k-point, so the index and κ with our DFT code's ε∞ haven't been compared with measurements.", "properties": {"density": {"bar": "met", "least_change_taken_as_resolved": "12%"}, "Young's modulus": {"bar": "missed, with an error in a change of 21% (23% among films), against a bar of 11% and 64% for predicting no change", "least_change_taken_as_resolved": "26%"}, "refractive index": {"bar": "missed, with an error in a change of 4.1% among films, against a bar of 3.5% and 19% for predicting no change", "least_change_taken_as_resolved": "7%"}, "dielectric constant κ": {"bar": "missed, with an error in a change of 37% (45% among films), against a bar of 15% and 90% for predicting no change", "least_change_taken_as_resolved": "57%"}, "mean bond length": {"bar": "missed, with an error in a change of 2.7% among films, against a bar of 2% and 22% for predicting no change", "least_change_taken_as_resolved": "4%"}, "mean coordination number": {"bar": "missed, with an error in a change of 13% (15% among films), against a bar of 10% and 69% for predicting no change", "least_change_taken_as_resolved": "17%"}}}, "density_g_per_cm3": {"mean": 6.643, "standard_error": 0.022, "cells": 6}, "youngs_modulus_gpa": {"mean": 108.564, "standard_error": 4.241, "cells": 6}, "refractive_index": {"mean": 2.203, "standard_error": 0.008, "cells": 4}, "static_dielectric_constant": {"mean": 15.812, "standard_error": 0.276, "cells": 4}, "mean_coordination": {"mean": 5.381, "standard_error": 0.026, "cells": 6}, "mean_bond_length_angstrom": {"mean": 2.109, "standard_error": 0.002, "cells": 6}, "formation_energy_ev_per_atom": {"mean": -1.728, "standard_error": 0.007, "cells": 6}, "reuss_lower_bound_on_youngs_modulus_gpa": 101.129, "neighbours": {"In": {"O": {"number": 5.636, "median_distance_angstrom": 2.161}}, "O": {"In": {"number": 2.114, "median_distance_angstrom": 2.161}, "Sn": {"number": 0.815, "median_distance_angstrom": 2.059}, "Zn": {"number": 0.679, "median_distance_angstrom": 2.005}}, "Sn": {"O": {"number": 5.74, "median_distance_angstrom": 2.059}}, "Zn": {"O": {"number": 4.426, "median_distance_angstrom": 2.005}}}, "notes_on_the_results": {"remarks": ["HSE06's highest filled and lowest empty levels at Γ, which may be a defect's, lie 1.81, 2.02, 2.09, 2.08 eV apart in the cells. It puts the six levels on each side of the gap 1.14 eV further apart, on average, than r²SCAN does.", "No Tauc gap is given, since the fitted line ends below the cells' lowest transitions.", "The cells' own indices are 2.221, 2.209, 2.181, 2.202, and those cells' mean density is 6.633 g/cm³.", "These cells' mean spectrum absorbs at the index's wavelength (α is about 3,000 cm⁻¹), so that figure is the real part."]}, "run_times": ["r²SCAN response to a field in our DFT code, 4 runs (97 to 100 atoms): 27 to 34 s each on one H100."]}